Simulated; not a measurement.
{"formula": "BiOCl", "space_group": "P4/nmm", "property": "infrared spectrum", "method": {"name": "r²SCAN+rVV10, from the harmonic vibrations at Γ and the Born charges, with the response to a field in r²SCAN", "program": "dft", "known_error": "In our tests of r²SCAN on 200 measured infrared and Raman lines of 41 crystals, half of the frequencies were within 1.6% and nine in ten within 7%, soft ones worst, but no intensity was compared with a measurement."}, "notes": ["By symmetry, the optical modes are 2A1g + B1g + 3Eg, seen in Raman spectra alone; and 2A2u + 2Eu, seen in infrared spectra alone.", "Only a few kinds of bond are examined in naming a mode's motion, so it may also stretch others.", "The lines are at their harmonic, transverse frequencies. Stability away from Γ wasn't calculated. Intensities are areas, averaged over directions and for a mole of the formula as it's written. A relative one has the largest as 100, and is null where symmetry forbids the line. Brackets give the direction of the field that is absorbed. Only the main shares of the kinetic energy are given.", "The values leave out spin–orbit coupling.", "The remaining notes are on the crystal's structure and ground state.", "Without spin–orbit coupling, a wide gap in r²SCAN+rVV10 of an oxide of Bi is typically within about 10% of the measured edge of absorption.", "With spin–orbit coupling a gap in r²SCAN+rVV10 is usually too narrow, so it needn't be nearer the real one than the gap without."], "structure": {"origin_choice": 2, "cell": {"a": 3.887, "c": 7.377}, "sites": [["Bi", "2c", 0.25, 0.25, 0.17], ["O", "2a", 0.75, 0.25, 0], ["Cl", "2c", 0.25, 0.25, 0.6492]], "relaxed_in": "r²SCAN+rVV10", "starting_structure": "a measured one from the Crystallography Open Database"}, "values": {"infrared_active_lines": 4, "strongest_line_cm-1": 291, "its_intensity_km_per_mol": 1102, "total_intensity_km_per_mol": 2249, "highest_polar_longitudinal_frequency_cm-1": 542, "lines": [{"frequency_cm-1": 70, "symmetry": "Eg", "relative_intensity": null, "raman_active": true, "kinetic_energy": "Bi 100%"}, {"frequency_cm-1": 88, "symmetry": "Eu (⊥ c)", "relative_intensity": 69, "raman_active": false, "kinetic_energy": "Cl 79%, Bi 17%"}, {"frequency_cm-1": 135, "symmetry": "A2u (∥ c)", "relative_intensity": 11, "raman_active": false, "kinetic_energy": "Cl 84%, Bi 16%"}, {"frequency_cm-1": 149, "symmetry": "A1g", "relative_intensity": null, "raman_active": true, "kinetic_energy": "Bi 78%, Cl 22%"}, {"frequency_cm-1": 151, "symmetry": "Eg", "relative_intensity": null, "raman_active": true, "kinetic_energy": "Cl 100%"}, {"frequency_cm-1": 203, "symmetry": "A1g", "relative_intensity": null, "raman_active": true, "kinetic_energy": "Cl 78%, Bi 22%"}, {"frequency_cm-1": 291, "symmetry": "Eu (⊥ c)", "relative_intensity": 100, "raman_active": false, "kinetic_energy": "O 90%", "motion": "stretches Bi–O"}, {"frequency_cm-1": 404, "symmetry": "B1g", "relative_intensity": null, "raman_active": true, "kinetic_energy": "O 100%", "motion": "stretches Bi–O"}, {"frequency_cm-1": 452, "symmetry": "Eg", "relative_intensity": null, "raman_active": true, "kinetic_energy": "O 100%", "motion": "stretches Bi–O"}, {"frequency_cm-1": 487, "symmetry": "A2u (∥ c)", "relative_intensity": 24, "raman_active": false, "kinetic_energy": "O 93%", "motion": "stretches Bi–O"}]}, "ground_state": {"method": "r²SCAN+rVV10", "program": "dft", "energy_above_hull_meV_per_atom": 0, "magnetic_order": "none"}, "notes_on_the_results": {"notes": ["The Born charges, as means over directions and each element's atoms, are 4.79 for Bi, −2.92 for O and −1.86 for Cl. A line's dipole needn't follow from the mean Born charges, since their principal values run from 3.54 to 5.41 for Bi, from −3.33 to −2.12 for O and from −2.08 to −1.42 for Cl."]}, "run_times": {"this_property": ["r²SCAN+rVV10 finite-difference Γ-point phonons with their ground state (6 atoms, 72 k-points): 21 s on 4 vCPUs (AMD EPYC).", "r²SCAN DFPT permittivity and Born charges with their ground state (6 atoms, 72 k-points, further k-points of its own for the field's response): 16 s on 4 vCPUs (AMD EPYC).", "Together these used 2.5 vCPU-minutes."]}}